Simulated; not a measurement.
{"formula": "PuSn2", "space_group": "I4_1/amd", "property": "a calculation that gave no result", "of": {"calculation": "the Boltzmann equation for a magnet"}, "method": {"name": "An attempt at harmonic phonons and their coupling to each spin's electrons by linear response in PBEsol, without spin–orbit coupling, and then at the Boltzmann equation", "program": "dft"}, "notes": ["The remaining notes are on the crystal's structure and ground state.", "A partly filled 5f shell has several states in r²SCAN, and a calculation can end in one that is up to 0.1 eV per atom above the lowest, with another gap and another ranking of the magnetic orders. In our tests, r²SCAN's volumes for metals with moments on plutonium ran from 6% too small to 10% too large.", "The ground state's moments on plutonium are the spins alone, without the orbital moments that spin–orbit coupling brings. The real moments on plutonium, and their order, may be quite different, and in many such metals they vanish.", "DFT can miss strong correlation in the 5f bands of plutonium, so the real states at the Fermi level may be quite different.", "r²SCAN can give a metal moments that are too large, or that the real one lacks, and can choose the wrong order."], "caution": "The crystal's structure or ground state is in some doubt; see the notes after the results.", "structure": {"origin_choice": 2, "cell": {"a": 4.613, "c": 29.579}, "sites": [["Pu", "8e", 0, 0.25, 0.2995], ["Sn", "8e", 0, 0.25, 0.1236], ["Sn", "8e", 0, 0.25, 0.7879]], "relaxed_in": "r²SCAN", "starting_structure": "a calculated one from the Materials Project"}, "ground_state": {"method": "r²SCAN", "program": "dft", "energy_above_hull_meV_per_atom": 10, "magnetic_order": "antiferromagnetic"}, "notes_on_the_results": {"notes": ["It was stopped before it finished.", "The remaining notes are on the crystal's structure and ground state.", "In its magnetic order, a distortion strains the crystal by up to 0.5% and shifts atoms by up to 0.03 Å, which is averaged out in the structure that is given."]}, "run_times": {"this_calculation": ["PBEsol single point (24 atoms, 25 k-points, spin-polarised): 89 s on 4 vCPUs (Intel Xeon).", "PBEsol single point (24 atoms, 192 k-points, spin-polarised): 3.0 min on 16 vCPUs (Intel Xeon).", "PBEsol relaxation (24 atoms, 60 k-points, spin-polarised, 6 steps): 2.5 min on 16 vCPUs (AMD EPYC).", "PBEsol DFPT electron–phonon coupling with its ground state and Boltzmann resistivity, unfinished (24 atoms, 48 k-points, 6-point q-mesh, spin-polarised): 20 h on 60 vCPUs (Intel Xeon).", "Together these used 1202 vCPU-hours."]}}